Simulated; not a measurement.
{"formula": "TaNiPd6", "space_group": "I4/mmm", "property": "orbital make-up of the electronic states", "method": {"name": "r²SCAN, with Löwdin's projections of the states", "program": "our DFT code", "known_error": "In our tests on 61 crystals, our DFT code and VASP agreed within 0.05 eV on a centre and 1 point on a share nine times in ten, but another choice of orbitals often changes a share by 10 to 60% of itself, and typically moves a centre by 0.1 eV, or by 0.3 for an early metal's d and 0.7 for a metal's p."}, "notes": ["Our DFT code projects the states on free atoms' orbitals, made orthogonal by Löwdin's method, and our own script averages over energy, so counts and shares are approximate.", "A shell's centre is the mean energy of the middle 80% of its filled states, over all its element's atoms, and its marks are the means around their 10% and 90% points. Its count includes its share of the bonds, so a formally empty shell has one too.", "Energies are from the Fermi level, and states are counted down to −12 eV, or −17 for Ta 5d. A shell may have gaps between its marks, so its centre is a mean and needn't be a level. Weight in a distant band can pull a mark far out, and the centre too.", "Densities of states are of both spins, and are converged to about 5%, except beside narrow peaks and in dips. Those at the Fermi level are averaged over about 0.1 eV, so beside a steep edge they take in its tail.", "The rest of the states lies in shells that aren't named, such as most elements' outer s, or in no orbital, as between the atoms. Most metals' empty p shells aren't projected on, so their neighbours' counts and shares take in part of that weight.", "These states are calculated without spin–orbit coupling, which would split Ta 5d."], "structure": {"cell": {"a": 3.89, "c": 15.414}, "sites": [["Ta", "2a", 0, 0, 0], ["Ni", "2b", 0, 0, 0.5], ["Pd", "4e", 0, 0, 0.2522], ["Pd", "8g", 0, 0.5, 0.1175]], "relaxed_in": "r²SCAN", "starting_structure": "a calculated one from the Alexandria database"}, "values": {"filled_shells": {"Ta 5d": {"electrons_per_atom": 3.7, "centre_eV": -3.72, "lower_mark_eV": -5.6, "upper_mark_eV": -1.3}, "Ni 3d": {"electrons_per_atom": 8.9, "centre_eV": -1.66, "lower_mark_eV": -3.8, "upper_mark_eV": -0.6}, "Pd 4d": {"electrons_per_atom": 9.3, "centre_eV": -3.07, "lower_mark_eV": -5.1, "upper_mark_eV": -0.9}}, "states_at_the_fermi_level_per_eV_per_atom": 0.34, "mean_states_per_eV_per_atom_in_ranges_from_the_fermi_level": {"−1.5 to 0 eV": 1.36, "−0.3 to 0 eV": 0.53, "0 to 0.3 eV": 0.4, "0 to 1.5 eV": 0.56}, "shares_at_the_fermi_level_percent": {"Pd 4d": 61, "Ni 3d": 11, "Ta 5d": 9, "the rest": 19}, "states_at_the_fermi_level_per_eV_per_atom_of_its_element": {"Ta 5d": 0.26, "Ni 3d": 0.29, "Pd 4d": 0.28}}, "ground_state": {"method": "r²SCAN", "program": "our DFT code", "energy_above_hull_meV_per_atom": 26, "magnetic_order": "none"}, "notes_on_the_results": {"notes": ["Within 1.5 eV of the Fermi level the density of states, per eV and atom and averaged over about 0.1 eV, is highest (1.85) at −0.80 eV. Within 1.5 eV of the Fermi level it is lowest (0.32) at the upper end of that range."]}, "run_times": {"this_property": ["Our DFT code, r²SCAN single point with density of states (8 atoms, 10×10×10 k-mesh, 17×17×17 k-mesh for the density of states): 23 s on 16 vCPUs (AMD EPYC)."]}}